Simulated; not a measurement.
{"title": "First ligand exchange, on α-cristobalite SiO₂(101) with 4.9 single silanols per nm²: Ti(C₅Me₅)(OMe)₃ binds at O–H and loses C₅Me₅ as C₅Me₅H", "sort": "first ligand exchange", "process": "Steps of this sort occur in a precursor's half-cycle of atomic layer deposition. These molecules and this surface are one of many combinations that were calculated for comparison, and need not be a working process.", "equation": "O–H* + Ti(C₅Me₅)(OMe)₃ → O–Ti(OMe)₃* + C₅Me₅H", "notation": "A star marks what is bound to the surface. C₅Me₅ is pentamethylcyclopentadienyl and OMe is methoxo.", "surface": "α-cristobalite SiO₂(101) with 4.9 single silanols per nm²", "molecules": ["Ti(C₅Me₅)(OMe)₃, trimethoxo(pentamethylcyclopentadienyl)titanium", "C₅Me₅H, pentamethylcyclopentadiene"], "series": [{"series": "on several surfaces: Ti(C₅Me₅)(OMe)₃ binds at X–H and loses C₅Me₅ as C₅Me₅H", "what_changes": "the surface", "here": "α-cristobalite SiO₂(101) with 4.9 single silanols per nm²"}, {"series": "on α-cristobalite SiO₂(101) with 4.9 single silanols per nm²: Ti(C₅Me₅)(OMe)₃ binds at O–H and loses L as HL", "what_changes": "which ligand L reacts", "here": "C₅Me₅"}], "method": {"slab": "The slab was cut from the bulk crystal, with two sheets of tetrahedra. Its lowest layers are held at the bulk's places, and their cut bonds are capped with H. Its top was annealed with the learned potential PET-MAD-S 1.6, and r²SCAN+rVV10 then chose among several forms. The cell has r²SCAN+rVV10's own lattice constants. For this record DFT relaxed all but the 40 held atoms of the slab's 112 (Si₃₂H₁₆O₆₄), in a periodic cell of 12.86 by 12.86 Å at 99° (1.63 nm²) that is 27.5 Å high. Any DFT that went into making the slab beforehand, as for its lattice constants, was done in our DFT code, another plane-wave PAW code.", "dft": "Plane-wave PAW DFT in VASP 6.6.1, with a cutoff of 500 eV, the Γ point alone, Gaussian smearing of 0.01 eV and a dipole correction. Each gas is one molecule in a box, at the same cutoff. The PAW datasets are VASP's C_GW_new, H_GW, O_GW_new, Si and Ti_sv_GW, whose projectors are applied in real space on slabs. Structures were converged on r²SCAN+rVV10's own forces, to 0.03 eV/Å unless a doubt says otherwise, by our optimiser, in which a learned potential only chooses the next point. Each energy is then a single point from a fresh start, with its total moment held at a whole number. Where a closed shell on a slab had orbitals that polarise easily, or a narrow gap, a start with opposed moments was tried too, and a triplet if that won, if the gap was narrow or, in r²SCAN+rVV10, if one atom had filled and empty levels close together. A molecule with a small gap was tried at other total moments. Other methods began from r²SCAN+rVV10's moments, and on a slab kept an open shell's total. The lowest state is given, and that search can miss a lower one. The values in HSE06-D3(BJ), rev-vdW-DF2 and RPBE are such single points on r²SCAN+rVV10's structures, and not those methods' own minima or saddles. RPBE has no dispersion term, so can put a state that dispersion binds, as it does a large adsorbed molecule, far too high. Short launches in RPBE start each run, seed its spins, and print the charges of r²SCAN+rVV10's orbitals, which they then hold still. Their energies and forces, of which VASP can warn, aren't used.", "search": "Paths were searched with the potential PET-MAD (PET-MAD-S 1.6, learned from r²SCAN without spin), with D3(BJ) added. From 16 choices of reacting atoms it relaxed 267 poses with the bonds half made, tried to climb from 34 of them to saddles, and drove the bonds from 20 other starts, and found 48 paths, repeats included. The choices were of these sorts: at an OH bonded to one Si, with that group's own hydrogen; at an OH bonded to one Si, with the proton of a neighbour, an OH bonded to one Si; at an OH bonded to one Si, with that group's own hydrogen, from a start that also touches an OH bonded to one Si. A second learned potential made 192 further searches for saddles and relaxed 200 poses of the adsorbed gas. The path that is given began as the second potential's proposal. 9 of the lowest paths were then tried in DFT. The record gives one that runs downhill from the gas if there is one, and otherwise the lowest, preferring those without side reactions. Each saddle has a negative curvature in DFT, and was followed down on both sides. A lower path, or another reaction altogether, may exist. Any barrier between the gas and the path's start wasn't searched for in DFT.", "clusters": "A value “on a cluster” is the slab's in HSE06-D3(BJ), plus the named method's less HSE06-D3(BJ)'s on C13H32O5Si2Ti, which is cut from each structure around the reacting atoms, with H on its 6 cut bonds. A gas is its own cluster. Those runs are PySCF's, all-electron and scalar-relativistic (X2C), with density fitting and no counterpoise correction. The functionals are in x2c-TZVPPall with added diffuse functions, and the VV10 and rVV10 terms are evaluated on densities that were converged without them. Whatever the cluster leaves out, such as most of a molecule's binding by dispersion, stays the hybrid's. As a test of the cut, the change from r²SCAN+rVV10 to HSE06-D3(BJ) in the barrier differs by 0.06 eV between cluster and slab, or 5% of that value. In six other cases, ωB97M-V's values on a cluster lay a mean 0.07 eV (6%) from its values on the whole slab in our DFT code, mostly binding more, and 0.19 eV (25%) for one adsorption.", "zero_point_terms": "They are harmonic, from the vibrations of 17 atoms at and around the reacting bonds, with all the others held. Each is for r²SCAN+rVV10's own states, and needn't suit a method whose value is between others. None is given for a value whose free molecule isn't wholly among those atoms. DFT's are from central differences of 0.03 Å, which soften the turning of an X–H, so that a free H₂'s or HF's reads up to about 200i cm⁻¹. "}, "known_errors": ["This sort of step missed our check against measurements. Against 4 measured apparent activation energies, of silanes with silica's OH and of water with Al–CH₃, with zero-point terms added, r²SCAN+rVV10 was off by 0.27 eV on average (31% of their mean size), and too low in 2. On the same structures the error was 0.26 eV (30%) in HSE06-D3(BJ), 0.28 eV (33%) in rev-vdW-DF2, 0.48 eV (56%) in RPBE. Of 5 differences over 0.3 eV between those cases, r²SCAN+rVV10 had the right sign in 3, and was off by 0.45 eV (55%) on average. One reference was measured in supercritical CO₂, and one is our slope through two measured rates. No barrier of a metal precursor, or on a nitride, was checked. As a rough test of energies, one molecule's ligand exchanges in r²SCAN+rVV10 released this share of a whole cycle's measured heat, which includes the film's condensation: 72% for Al₂O₃. These checks, and any counts of repeated searches, are from calculations in our DFT code, another code. On our DFT code's structures for 81 cases, VASP's barriers and energies differed from that code's by a mean 0.016 eV in r²SCAN+rVV10 (1.4% of their mean size), by 0.009 eV or less in HSE06-D3(BJ) and RPBE (under 1%), and by 0.031 eV in rev-vdW-DF2 (3%). In the 38 quickest of 64 cases that were repeated whole, r²SCAN+rVV10's values differed by a median 0.013 eV (1%). But three of those searches ended with another path or site, and had values up to fourfold, or 1.5 eV, apart.", "In 97 random steps of this kind, searched with one potential, a second search with twice the tries found a path more than 0.1 eV lower, or one with no barrier, in 16, where barriers averaged 0.9 eV. Three slower ones hadn't ended, and neither search can find a mechanism that wasn't among its routes.", "In our DFT code, a finer k-mesh moved barriers and reaction energies by under 0.01 eV on average (under 1%), and by 0.17 eV at most.", "Energies are electronic ones, extrapolated to no smearing, with no zero-point, thermal or entropy terms and no spin–orbit coupling. They hold for this slab and coverage, and the slab's size wasn't varied for this case."], "reacting_bonds": {"site_and_mechanism": "at an OH bonded to one Si, with that group's own hydrogen, from a start that also touches an OH bonded to one Si (as the search began, since a pair that it drew together doesn't meet on the path)", "bonds_to_form": ["H109–C115", "Ti113–O105"], "bonds_to_break": ["O105–H109"], "pairs_that_the_search_drew_together": ["Ti113–O98"], "bonds_free_to_break_or_stay": ["Ti113–C115", "Ti113–C116", "Ti113–C118", "Ti113–C120", "Ti113–C122"]}, "outcome": "One saddle was found on the path.", "values": [{"quantity": "barrier", "definition": "The energy of the saddle less that of the adsorbed complex. The path itself starts 0.25 eV above the latter, and no barrier between those two was calculated.", "eV": {"r²SCAN+rVV10": 1.19, "HSE06-D3(BJ)": 1.42, "rev-vdW-DF2": 1.18, "RPBE": 1.63, "ωB97M-V on a cluster": 1.46}, "agreement": "The slab's 3 methods with dispersion span 0.24 eV, or 20% of r²SCAN+rVV10's value.", "zero_point_term_to_add_eV": {"r²SCAN+rVV10": -0.13}}, {"quantity": "saddle's energy from the gas", "definition": "The energy of the saddle less that of the reactants apart. It's negative where the saddle lies below the gas's level.", "eV": {"r²SCAN+rVV10": -0.15, "HSE06-D3(BJ)": 0.03, "rev-vdW-DF2": -0.02, "RPBE": 1.64, "ωB97M-V on a cluster": 0.12}, "agreement": "The slab's 3 methods with dispersion lie on both sides of zero, and span 0.18 eV, or 120% of r²SCAN+rVV10's value. RPBE, without dispersion, has the opposite sign to r²SCAN+rVV10. ωB97M-V on a cluster has the opposite sign to r²SCAN+rVV10."}, {"quantity": "reverse barrier", "definition": "The energy of the saddle less that of the path's end.", "eV": {"r²SCAN+rVV10": 0.69, "HSE06-D3(BJ)": 0.85, "rev-vdW-DF2": 0.66, "RPBE": 0.75, "ωB97M-V on a cluster": 0.96}, "agreement": "The slab's 3 methods with dispersion span 0.19 eV, or 28% of r²SCAN+rVV10's value.", "zero_point_term_to_add_eV": {"r²SCAN+rVV10": -0.14}}, {"quantity": "adsorption energy", "definition": "The energy of the adsorbed complex less that of the reactants apart. It's negative where the gas binds, before it reacts. Only places near the reacting sites were searched.", "eV": {"r²SCAN+rVV10": -1.34, "HSE06-D3(BJ)": -1.39, "rev-vdW-DF2": -1.2, "RPBE": 0.0, "ωB97M-V on a cluster": -1.34}, "agreement": "The slab's 3 methods with dispersion agree on the sign, and span 0.19 eV, or 14% of r²SCAN+rVV10's value."}, {"quantity": "reaction energy", "definition": "The energy of the products apart less that of the reactants apart. It's negative where the step releases energy. The surface after was relaxed from this path's end, and may not be in its lowest form.", "eV": {"r²SCAN+rVV10": -0.66, "HSE06-D3(BJ)": -0.82, "rev-vdW-DF2": -0.65, "RPBE": -0.78, "ωB97M-V on a cluster": -0.78}, "agreement": "The slab's 3 methods with dispersion agree on the sign, and span 0.17 eV, or 26% of r²SCAN+rVV10's value. RPBE, without dispersion, has the same sign as r²SCAN+rVV10."}, {"quantity": "reaction energy to the lowest product found", "definition": "The same equation's energy, to the lowest product of a separate search over sites and conformers, which a learned potential proposed and DFT relaxed. No path to that product was calculated. This case's series take this value. Its route or site, before it relaxed: at an OH bonded to one Si, with that group's own hydrogen, from a start that also touches an OH bonded to one Si. In it O98 is bonded to Si74 and Ti113; O105 is bonded to H109, Si81 and Ti113; Ti113 is bonded to O145, O150, O98, O140 and O105. It's the lower of the two in r²SCAN+rVV10, but in RPBE the product of the plain reaction energy lies lower.", "eV": {"r²SCAN+rVV10": -0.77, "HSE06-D3(BJ)": -0.87, "rev-vdW-DF2": -0.72, "RPBE": -0.63}, "agreement": "The slab's 3 methods with dispersion agree on the sign, and span 0.15 eV, or 19% of r²SCAN+rVV10's value. RPBE, without dispersion, has the same sign as r²SCAN+rVV10."}, {"quantity": "reaction energy before anything leaves", "definition": "The energy of the path's end less that of the reactants apart.", "eV": {"r²SCAN+rVV10": -0.83, "HSE06-D3(BJ)": -0.82, "rev-vdW-DF2": -0.68, "RPBE": 0.89, "ωB97M-V on a cluster": -0.84}, "agreement": "The slab's 3 methods with dispersion agree on the sign, and span 0.15 eV, or 18% of r²SCAN+rVV10's value. RPBE, without dispersion, has the opposite sign to r²SCAN+rVV10."}, {"quantity": "desorption energy of what leaves", "definition": "The energy of the products apart less that of the path's end. It includes the surface's relaxation afterwards, and no barrier to it was searched for.", "eV": {"r²SCAN+rVV10": 0.18, "HSE06-D3(BJ)": -0.01, "rev-vdW-DF2": 0.03, "RPBE": -1.67, "ωB97M-V on a cluster": 0.05}, "agreement": "The slab's 3 methods with dispersion lie on both sides of zero, and span 0.19 eV, or 106% of r²SCAN+rVV10's value. RPBE, without dispersion, has the opposite sign to r²SCAN+rVV10."}], "rate_constants": {"about": "log₁₀ of rates in s⁻¹ over one saddle at one site, by harmonic transition-state theory. Each takes its method's energies, and r²SCAN+rVV10's quantum vibrations of the atoms that the zero-point terms cover, with those under 50 cm⁻¹ raised to that. The spread is that of the methods with dispersion. It isn't the whole error, since tunnelling, other paths, anharmonic motion and the other atoms' entropy are left out. None is given where a barrier is too low for the theory, or from a molecule that the method binds by under 3kT. They haven't been checked against measurements, and aren't rates of growth or etching.", "tables": [{"of": "From the adsorbed complex over the saddle. The molecule can desorb instead, so this doesn't rank gases by how readily they react.", "rates": [{"celsius": 100, "log10_per_second": {"r²SCAN+rVV10": -1.7, "HSE06-D3(BJ)": -4.8, "rev-vdW-DF2": -1.5, "RPBE": null, "ωB97M-V on a cluster": -5.4}, "spread_in_decades": 3.9}, {"celsius": 200, "log10_per_second": {"r²SCAN+rVV10": 1.4, "HSE06-D3(BJ)": -1.1, "rev-vdW-DF2": 1.5, "RPBE": null, "ωB97M-V on a cluster": -1.6}, "spread_in_decades": 3.1}, {"celsius": 300, "log10_per_second": {"r²SCAN+rVV10": 3.4, "HSE06-D3(BJ)": 1.3, "rev-vdW-DF2": 3.5, "RPBE": null, "ωB97M-V on a cluster": 0.9}, "spread_in_decades": 2.6}, {"celsius": 400, "log10_per_second": {"r²SCAN+rVV10": 4.8, "HSE06-D3(BJ)": 3.0, "rev-vdW-DF2": 4.9, "RPBE": null, "ωB97M-V on a cluster": 2.7}, "spread_in_decades": 2.2}]}, {"of": "Backwards from the path's end over the saddle. The molecule can desorb instead, so this doesn't rank gases by how readily they react.", "rates": [{"celsius": 100, "log10_per_second": {"r²SCAN+rVV10": 5.4, "HSE06-D3(BJ)": null, "rev-vdW-DF2": null, "RPBE": null, "ωB97M-V on a cluster": null}}, {"celsius": 200, "log10_per_second": {"r²SCAN+rVV10": 7.0, "HSE06-D3(BJ)": null, "rev-vdW-DF2": null, "RPBE": null, "ωB97M-V on a cluster": null}}, {"celsius": 300, "log10_per_second": {"r²SCAN+rVV10": 8.1, "HSE06-D3(BJ)": null, "rev-vdW-DF2": null, "RPBE": null, "ωB97M-V on a cluster": null}}, {"celsius": 400, "log10_per_second": {"r²SCAN+rVV10": 8.8, "HSE06-D3(BJ)": null, "rev-vdW-DF2": null, "RPBE": null, "ωB97M-V on a cluster": null}}]}]}, "notes": ["HSE06-D3(BJ)'s exact exchange is on VASP's coarser grid (PRECFOCK = Fast). "], "states": {"about": "All of these are r²SCAN+rVV10's, unless a key names another method. An atom's number is its place in the cell, and a bonded neighbour is any atom within about 1.3 times the sum of the covalent radii, which at a saddle can be a mere contact. Energies count from the surface before the step, with any arriving gas far away. An imaginary wavenumber is from DFT's curvature along a direction that the optimiser's model gave, so its size is roughly a lower limit. Stiff vibrations are the harmonic ones above 1300 cm⁻¹, of the atoms around the reacting bonds alone. A slab's gap and edges are those of the whole thin slab at its k-points, surface states and underside included, so they aren't the material's own. Where a molecule has no bound empty level, its LUMO is a state of its box. The dipole is the whole cell's, and is positive where its positive end is on top. Bader's charges are from VASP's smooth valence density, in basins that critic2 found, and in tests lay up to 0.23 e from those of our DFT code (about 6% of Si's, and 10% of H's). Bader's charges are left out where their basins were doubtful, and on a slab with covalent bonds between like atoms, where their signs can mislead. Hirshfeld's are on another scale, and are usually several times smaller. ", "in_order": [{"state": "the surface before the step", "is": "a minimum", "lengths_Å": {"O105–H109": 0.96}, "stiff_vibrations_per_cm": [3706, 3773], "bonded_neighbours_Å": {"O98": "H102 0.97, Si74 1.63", "O105": "H109 0.96, Si81 1.63", "H109": "O105 0.96"}, "bader_charges_e": {"O98": -1.5, "O105": -1.49, "H109": 0.69}, "hirshfeld_charges_e": {"O98": -0.29, "O105": -0.28, "H109": 0.17}, "gap_eV": {"r²SCAN+rVV10": 6.71, "HSE06-D3(BJ)": 7.75}, "band_edges_from_the_vacuum_eV": {"r²SCAN+rVV10": {"highest_filled": -8.31, "lowest_empty": -1.6}, "HSE06-D3(BJ)": {"highest_filled": -9.2, "lowest_empty": -1.44}}, "dipole_e_Å": -0.1}, {"state": "the arriving gas", "is": "a molecule of TiC₁₃H₂₄O₃", "lengths_Å": {"Ti113–C115": 2.41, "Ti113–C116": 2.39, "Ti113–C118": 2.38, "Ti113–C120": 2.36, "Ti113–C122": 2.39}, "stiff_vibrations_per_cm": [1438, 1441, 1475, 1495, 1509], "bonded_neighbours_Å": {"Ti113": "O145 1.81, O140 1.83, O150 1.85, C120 2.36, C118 2.38, C122 2.39, C116 2.39, C115 2.41", "C115": "C122 1.42, C116 1.42, C114 1.49, Ti113 2.41", "C116": "C118 1.42, C115 1.42, C117 1.49, Ti113 2.39", "C118": "C116 1.42, C120 1.42, C119 1.49, Ti113 2.38", "C120": "C122 1.42, C118 1.42, C121 1.49, Ti113 2.36", "C122": "C115 1.42, C120 1.42, C123 1.49, Ti113 2.39"}, "bader_charges_e": {"Ti113": 2.1, "C115": -0.12, "C116": -0.14, "C118": -0.16, "C120": -0.1, "C122": -0.15}, "hirshfeld_charges_e": {"C115": -0.05, "C116": -0.05, "C118": -0.05, "C120": -0.06, "C122": -0.05}, "homo_lumo_gap_eV": {"r²SCAN+rVV10": 3.83, "HSE06-D3(BJ)": 4.85}}, {"state": "the adsorbed complex", "is": "a minimum off the path, the lowest that was found with the gas whole, which may lie at another site", "energy_eV": -1.34, "lengths_Å": {"Ti113–C115": 2.41, "Ti113–C116": 2.37, "Ti113–C118": 2.33, "Ti113–C120": 2.37, "Ti113–C122": 2.41, "O145–H102": 1.63, "O150–H110": 1.69}, "stiff_vibrations_per_cm": [1435, 1440, 1471, 1492, 1503, 3216, 3457], "bonded_neighbours_Å": {"H102": "O98 0.99", "H110": "O106 0.99", "Ti113": "O140 1.78, O150 1.85, O145 1.90, C118 2.33, C116 2.37, C120 2.37, C115 2.41, C122 2.41", "C115": "C116 1.42, C122 1.42, C114 1.49, Ti113 2.41", "C116": "C115 1.42, C118 1.42, C117 1.49, Ti113 2.37", "C118": "C116 1.42, C120 1.43, C119 1.49, Ti113 2.33", "C120": "C122 1.42, C118 1.43, C121 1.49, Ti113 2.37", "C122": "C120 1.42, C115 1.42, C123 1.49, Ti113 2.41", "O145": "C144 1.42, Ti113 1.90", "O150": "C149 1.43, Ti113 1.85"}, "hirshfeld_charges_e": {"H102": 0.1, "H110": 0.11, "C115": -0.05, "C116": -0.05, "C118": -0.06, "C120": -0.06, "C122": -0.04, "O145": -0.26, "O150": -0.28}, "gap_eV": {"r²SCAN+rVV10": 3.41, "HSE06-D3(BJ)": 4.41}, "dipole_e_Å": 1.09}, {"state": "the path's start", "is": "a minimum", "energy_eV": -1.09, "lengths_Å": {"H109–C115": 3.02, "Ti113–O105": 2.3, "O105–H109": 0.97, "Ti113–O98": 3.64, "Ti113–C115": 2.44, "Ti113–C116": 2.43, "Ti113–C118": 2.4, "Ti113–C120": 2.39, "Ti113–C122": 2.42}}, {"state": "the saddle", "is": "a saddle", "energy_eV": -0.15, "lengths_Å": {"H109–C115": 1.28, "Ti113–O105": 2.12, "O105–H109": 1.37, "Ti113–O98": 3.68, "Ti113–C115": 2.52, "Ti113–C116": 2.54, "Ti113–C118": 2.52, "Ti113–C120": 2.54, "Ti113–C122": 2.56}, "angles_deg": {"O105–H109–C115": 167, "Ti113–C115–H109": 55, "H109–O105–Ti113": 69, "C115–Ti113–O105": 69, "C116–Ti113–O105": 88, "C118–Ti113–O105": 119, "C120–Ti113–O105": 121, "C122–Ti113–O105": 90}, "imaginary_wavenumber_per_cm": 577, "stiff_vibrations_per_cm": [1332, 1398, 1408, 1499, 1542, 1574, 3211], "bonded_neighbours_Å": {"O98": "H102 0.99, Si74 1.61", "O105": "Si81 1.60, Ti113 2.12", "H109": "C115 1.28, Ti113 2.07", "Ti113": "O140 1.84, O145 1.86, O150 1.90, O105 2.12, H109 2.07, C115 2.52, C118 2.52, C116 2.54, C120 2.54, C122 2.56", "C115": "H109 1.28, C122 1.47, C116 1.47, C114 1.53, Ti113 2.52", "C116": "C118 1.39, C115 1.47, C117 1.49, Ti113 2.54", "C118": "C116 1.39, C120 1.46, C119 1.49, Ti113 2.52", "C120": "C122 1.39, C118 1.46, C121 1.49, Ti113 2.54", "C122": "C120 1.39, C115 1.47, C123 1.49, Ti113 2.56"}, "hirshfeld_charges_e": {"O98": -0.3, "O105": -0.36, "H109": 0.04, "C115": -0.06, "C116": -0.01, "C118": -0.03, "C120": -0.02, "C122": -0.01}, "gap_eV": {"r²SCAN+rVV10": 3.23, "HSE06-D3(BJ)": 4.18}, "dipole_e_Å": 0.96}, {"state": "the path's end", "is": "a minimum", "energy_eV": -0.83, "lengths_Å": {"H109–C115": 1.09, "Ti113–O105": 1.91, "O105–H109": 2.35, "Ti113–O98": 3.65, "Ti113–C115": 3.44, "Ti113–C116": 2.86, "Ti113–C118": 2.7, "Ti113–C120": 3.04, "Ti113–C122": 3.4}, "stiff_vibrations_per_cm": [1365, 1375, 1586, 1637, 3102, 3371], "bonded_neighbours_Å": {"O98": "H102 0.98, Si74 1.61", "O105": "Si81 1.60, Ti113 1.91", "H109": "C115 1.09", "Ti113": "O140 1.84, O150 1.84, O145 1.85, O105 1.91", "C115": "H109 1.09, C116 1.51, C122 1.51, C114 1.55", "C116": "C118 1.37, C117 1.48, C115 1.51", "C118": "C116 1.37, C120 1.48, C119 1.49", "C120": "C122 1.36, C118 1.48, C121 1.49", "C122": "C120 1.36, C123 1.48, C115 1.51"}, "hirshfeld_charges_e": {"O98": -0.3, "O105": -0.42, "H109": 0.04, "C115": -0.03, "C116": 0.01, "C118": -0.02, "C120": -0.02, "C122": 0.02}, "gap_eV": {"r²SCAN+rVV10": 2.76, "HSE06-D3(BJ)": 3.66}, "dipole_e_Å": 0.81}, {"state": "the surface after the step", "is": "a minimum", "lengths_Å": {"Ti113–O105": 1.83, "Ti113–O98": 3.25}, "stiff_vibrations_per_cm": [3442], "bonded_neighbours_Å": {"O98": "H102 0.98, Si74 1.62", "O105": "Si81 1.62, Ti113 1.83", "Ti113": "O140 1.77, O145 1.82, O150 1.82, O105 1.83"}, "bader_charges_e": {"O98": -1.51, "O105": -1.41, "Ti113": 2.24}, "hirshfeld_charges_e": {"O98": -0.3, "O105": -0.41}, "gap_eV": {"r²SCAN+rVV10": 4.62, "HSE06-D3(BJ)": 5.95}, "band_edges_from_the_vacuum_eV": {"r²SCAN+rVV10": {"highest_filled": -7.2, "lowest_empty": -2.58}, "HSE06-D3(BJ)": {"highest_filled": -8.03, "lowest_empty": -2.08}}, "dipole_e_Å": 0.51}, {"state": "the leaving gas", "is": "a molecule of C₁₀H₁₆", "lengths_Å": {"H109–C115": 1.1}, "stiff_vibrations_per_cm": [1363, 1370, 1630, 1683, 2963], "bonded_neighbours_Å": {"H109": "C115 1.10", "C115": "H109 1.10, C122 1.51, C116 1.51, C114 1.53", "C116": "C118 1.35, C117 1.49, C115 1.51", "C118": "C116 1.35, C120 1.48, C119 1.49", "C120": "C122 1.35, C118 1.48, C121 1.49", "C122": "C120 1.35, C123 1.49, C115 1.51"}, "hirshfeld_charges_e": {"H109": 0.04, "C115": -0.03, "C116": -0.01, "C118": -0.01, "C120": -0.01, "C122": -0.01}, "homo_lumo_gap_eV": {"r²SCAN+rVV10": 3.78, "HSE06-D3(BJ)": 4.45}}]}, "structures": {"about": "Positions in Å of the reacting groups and the atoms that hold them, with the vacuum along +z. The slab is periodic in its plane, so two bonded atoms may be printed a cell apart. The minima and saddles are r²SCAN+rVV10's.", "the path's start": "Si74 1.21 10.60 12.38; Si81 5.06 12.25 12.76; O98 1.40 11.25 13.84; H102 2.10 10.87 14.45; O105 4.91 11.42 14.17; H109 4.99 10.46 14.07; Ti113 4.06 11.81 16.26; C114 7.38 10.84 15.59; C115 6.40 11.25 16.63; C116 5.62 10.37 17.43; C117 5.65 8.88 17.32; C118 4.94 11.16 18.39; C119 4.05 10.68 19.49; C120 5.30 12.53 18.18; C121 4.81 13.66 19.03; C122 6.20 12.58 17.09; C123 6.93 13.76 16.54; H124 8.36 10.65 16.05; H125 7.52 11.60 14.82; H126 7.09 9.91 15.10; H127 5.55 8.54 16.29; H128 4.86 8.42 17.91; H129 6.61 8.50 17.70; H130 3.17 11.31 19.57; H131 4.58 10.70 20.45; H132 3.72 9.65 19.32; H133 3.72 13.65 19.10; H134 5.21 13.57 20.04; H135 5.12 14.62 18.63; H136 8.01 13.58 16.57; H137 6.73 14.67 17.12; H138 6.67 13.96 15.49; C139 1.32 12.49 16.97; O140 2.61 12.15 17.39; H141 1.29 13.50 16.54; H142 0.64 12.48 17.84; H143 0.92 11.80 16.21; C144 3.76 14.75 15.89; O145 3.85 13.44 15.38; H146 3.13 14.79 16.79; H147 3.34 15.41 15.13; H148 4.75 15.13 16.16; C149 2.36 9.32 16.27; O150 3.15 10.23 15.53; H151 1.96 9.78 17.18; H152 2.96 8.44 16.56; H153 1.52 8.97 15.66", "the saddle": "Si74 1.24 10.58 12.39; Si81 5.07 12.29 12.80; O98 1.35 11.21 13.87; H102 2.08 10.90 14.47; O105 4.91 11.56 14.22; H109 5.91 11.63 15.16; Ti113 4.13 12.02 16.14; C114 7.94 11.42 15.49; C115 6.62 11.70 16.21; C116 6.05 10.70 17.14; C117 6.17 9.24 16.93; C118 5.45 11.38 18.18; C119 4.74 10.80 19.36; C120 5.67 12.81 18.00; C121 5.20 13.84 18.98; C122 6.39 13.01 16.83; C123 6.94 14.26 16.27; H124 8.78 11.58 16.17; H125 8.06 12.08 14.62; H126 7.96 10.39 15.14; H127 5.99 8.95 15.89; H128 5.48 8.68 17.56; H129 7.19 8.91 17.16; H130 3.79 11.31 19.52; H131 5.35 10.92 20.26; H132 4.54 9.74 19.23; H133 4.13 13.74 19.15; H134 5.71 13.70 19.94; H135 5.40 14.85 18.63; H136 8.04 14.21 16.24; H137 6.67 15.14 16.85; H138 6.62 14.41 15.23; C139 1.54 12.60 17.29; O140 2.91 12.33 17.48; H141 1.39 13.59 16.85; H142 1.02 12.57 18.26; H143 1.08 11.86 16.62; C144 3.61 14.91 15.99; O145 3.68 13.65 15.37; H146 3.33 14.82 17.05; H147 2.88 15.54 15.49; H148 4.58 15.42 15.93; C149 2.51 9.53 16.52; O150 3.17 10.45 15.67; H151 2.33 9.95 17.51; H152 3.12 8.62 16.61; H153 1.55 9.25 16.07", "the path's end": "Si74 1.23 10.55 12.35; Si81 5.11 12.27 12.85; O98 1.23 11.20 13.82; H102 1.94 10.93 14.44; O105 4.95 11.70 14.33; H109 7.27 11.83 14.68; Ti113 4.06 11.97 16.00; C114 8.99 11.54 15.94; C115 7.49 11.89 15.75; C116 6.67 10.95 16.58; C117 6.67 9.48 16.39; C118 6.17 11.65 17.65; C119 5.68 11.05 18.93; C120 6.48 13.08 17.48; C121 6.09 14.12 18.48; C122 7.20 13.24 16.34; C123 7.72 14.50 15.75; H124 9.26 11.60 17.00; H125 9.61 12.25 15.38; H126 9.19 10.54 15.57; H127 6.52 9.22 15.34; H128 5.90 8.98 16.98; H129 7.64 9.06 16.67; H130 5.03 11.74 19.48; H131 6.54 10.82 19.57; H132 5.12 10.12 18.77; H133 5.01 14.15 18.63; H134 6.54 13.90 19.46; H135 6.42 15.11 18.18; H136 8.77 14.39 15.44; H137 7.64 15.35 16.43; H138 7.17 14.75 14.84; C139 2.49 13.08 18.33; O140 3.47 12.30 17.70; H141 2.19 13.91 17.67; H142 2.87 13.48 19.27; H143 1.61 12.47 18.55; C144 3.96 14.72 15.34; O145 3.21 13.51 15.40; H146 4.67 14.79 16.17; H147 3.27 15.57 15.40; H148 4.51 14.79 14.39; C149 2.13 9.81 16.61; O150 2.99 10.51 15.72; H151 2.37 10.05 17.65; H152 2.25 8.73 16.44; H153 1.09 10.08 16.40"}, "run_times": ["search for the step's paths with the learned potential PET-MAD and D3(BJ) (153 atoms): 6,035 s on 16 vCPUs (Intel Xeon).", "first guesses at the step's saddles with the learned potential PET-MAD and D3(BJ) (153 atoms): 746 s on 16 vCPUs (Intel Xeon).", "searches for saddles and their ends with a learned potential, and not DFT, 3 runs (153 atoms): 60 to 357 s each on one shared H100.", "relaxations with a learned potential, and not DFT, 2 runs (127 to 153 atoms): 24 to 66 s each on one shared H100.", "checks of the proposed structures with the learned potential PET-MAD and D3(BJ), 2 runs (153 atoms): 280 to 653 s each on 8 vCPUs (AMD EPYC, Intel Xeon).", "search for the lowest product with the learned potential PET-MAD and D3(BJ) (153 atoms): 809 s on 16 vCPUs (AMD EPYC).", "single points of a molecule or a capped cluster in HSE06-D3(BJ), ωB97M-V, r²SCAN+rVV10, in a triple-zeta basis, in PySCF, 2 runs (12 to 26 atoms): 38 to 150 s each on 8 vCPUs (AMD EPYC).", "single points of a molecule or a capped cluster in HSE06-D3(BJ), ωB97M-V, r²SCAN+rVV10, in a triple-zeta basis, in PySCF, 2 runs (27 to 41 atoms): 155 to 584 s each on 16 vCPUs (AMD EPYC, Intel Xeon).", "single points of a molecule or a capped cluster in HSE06-D3(BJ), ωB97M-V, r²SCAN+rVV10, in a triple-zeta basis, in PySCF, 3 runs (53 atoms): 562 to 839 s each on 32 vCPUs (AMD EPYC, Intel Xeon)."]}